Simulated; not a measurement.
{"formula": "CuInP2S6", "space_group": "Cc", "property": "Seebeck coefficient against doping and temperature", "of": {"carriers": "holes"}, "method": {"name": "Boltzmann equation at a constant relaxation time, on r²SCAN's bands with spin–orbit coupling and without rVV10", "program": "The DFT code and BoltzTraP2 26.3.1", "known_error": "In our only tests with gaps over 1 eV in r²SCAN, on three oxides and TiCoSb, whose gaps reach 2.2 eV, it fell short of all 14 measured coefficients, typically by a third. Our checks add no k-points between the lines that a note describes, so a value can occasionally be off by several times what they show, above all where many bands cross near an edge, as in a supercell."}, "notes": ["Each mass is that of one parabolic band with as many holes and the same conductivity or Seebeck coefficient.", "While one sign of carrier conducts, the coefficient depends on how the relaxation time changes with energy, and not on its length. The second set of values has scattering in proportion to the density of states, which in doped crystals missed measurements by more, nearly always falling short, and sometimes had the wrong sign.", "The highest power factor is sought among the dopings of 10¹⁷ to 10²¹ per cm³ that give the coefficient the carriers' own sign, and leave the Fermi level within 0.5 eV of the gap.", "Doping only moves the Fermi level in the static crystal's bands, which is crude at 10²¹ per cm³. Phonon drag and polarons are left out, and whether the crystal can be so doped or so heated isn't calculated.", "The remaining notes are on the crystal's structure and ground state.", "r²SCAN+rVV10 puts Cu's and Ag's filled d levels too high, so such a compound's gap is typically 0.6 to 1.1 eV too narrow, and can close."], "caution": "Some of these results are doubtful; see the notes after them.", "structure": {"cell": {"a": 6.092, "b": 10.552, "c": 13.259, "beta": 98.86}, "sites": [["Cu", "4a", 0, 0.0852, 0], ["In", "4a", 0.0405, 0.2483, 0.6358], ["P", "4a", 0.0101, 0.418, 0.0356], ["P", "4a", 0.0626, 0.4172, 0.206], ["S", "4a", 0.1343, 0.4137, 0.4914], ["S", "4a", 0.1741, 0.0971, 0.4891], ["S", "4a", 0.1786, 0.2659, 0.9888], ["S", "4a", 0.396, 0.4245, 0.2485], ["S", "4a", 0.4016, 0.073, 0.2442], ["S", "4a", 0.4282, 0.2469, 0.7451]], "relaxed_in": "r²SCAN+rVV10", "starting_structure": "a calculated one from the Open Quantum Materials Database"}, "values": {"net_doping_per_cm3": [1e+18, 1e+19, 1e+20, 1e+21], "seebeck_coefficient_microvolt_per_K": {"300 K": [616, 420, 237, 102], "600 K": [730, 532, 337, 154], "900 K": [775, 576, 379, 184]}, "seebeck_coefficient_with_scattering_by_density_of_states_microvolt_per_K": {"300 K": [530, 333, 148, 40], "600 K": [642, 444, 250, 84], "900 K": [705, 506, 310, 124]}, "seebeck_coefficient_by_axis_microvolt_per_K": {"best conducting": {"300 K": [613, 416, 233, 100], "600 K": [727, 529, 334, 152], "900 K": [772, 573, 376, 181]}, "second": {"300 K": [620, 423, 240, 103], "600 K": [732, 534, 339, 155], "900 K": [776, 578, 380, 185]}, "third": {"300 K": [649, 454, 278, 124], "600 K": [null, null, null, null], "900 K": [null, null, null, null]}}, "conductivity_over_relaxation_time_1e18_per_ohm_m_s": {"300 K": [0.026, 0.25, 2.5, 21], "600 K": [0.019, 0.19, 1.9, 16], "900 K": [0.014, 0.14, 1.4, 13]}, "conductivity_over_relaxation_time_by_axis_1e18_per_ohm_m_s": {"best conducting": {"300 K": [0.041, 0.41, 3.9, 32], "600 K": [0.03, 0.3, 3.0, 25], "900 K": [0.022, 0.22, 2.2, 19]}, "second": {"300 K": [0.035, 0.35, 3.4, 30], "600 K": [0.027, 0.27, 2.7, 23], "900 K": [0.02, 0.2, 2.0, 18]}, "third": {"300 K": [0.00063, 0.0063, 0.063, 0.74], "600 K": [null, null, null, null], "900 K": [null, null, null, null]}}, "undoped_seebeck_coefficient_microvolt_per_K": {"900 K": -594}, "undoped_seebeck_coefficient_with_scattering_by_density_of_states_microvolt_per_K": {"900 K": -1035}, "undoped_seebeck_coefficient_by_axis_microvolt_per_K": {"best conducting": {"900 K": -544}, "second": {"900 K": -534}, "third": {"900 K": -1027}}, "undoped_conductivity_over_relaxation_time_1e18_per_ohm_m_s": {"900 K": 6.2e-05}, "undoped_conductivity_over_relaxation_time_by_axis_1e18_per_ohm_m_s": {"best conducting": {"900 K": 8.6e-05}, "second": {"900 K": 8e-05}, "third": {"900 K": 2.1e-05}}, "undoped_carriers_of_each_sign_per_cm3": {"900 K": 940000000000000.0}, "fermi_level_below_the_valence_band_top_eV": {"300 K": [-0.12, -0.06, 0.01, 0.11], "600 K": [-0.31, -0.19, -0.06, 0.08], "900 K": [-0.53, -0.35, -0.17, 0.03]}, "conductivity_mass_in_electron_masses": {"300 K": [1.1, 1.1, 1.1, 1.4], "600 K": [1.5, 1.5, 1.5, 1.7], "900 K": [2.0, 2.0, 2.0, 2.3]}, "seebeck_mass_in_electron_masses": {"300 K": [2.6, 2.6, 2.8, 3.7], "600 K": [3.1, 3.1, 3.2, 3.2], "900 K": [2.9, 2.9, 2.9, 2.8]}, "highest_power_factor_over_relaxation_time_1e10_W_per_m_K2_s": {"300 K": 22, "600 K": 40, "900 K": 43}, "doping_at_that_power_factor_per_cm3": {"300 K": 7e+20, "600 K": 8e+20, "900 K": 9e+20}, "seebeck_coefficient_at_that_power_factor_microvolt_per_K": {"300 K": 123, "600 K": 172, "900 K": 191}, "gap_of_these_bands_eV": 1.9}, "ground_state": {"method": "r²SCAN+rVV10", "program": "dft", "energy_above_hull_meV_per_atom": 1, "magnetic_order": "none"}, "notes_on_the_results": {"notes": ["The bands have a gap of 1.90 eV, against a gap of 1.93 eV without spin–orbit coupling.", "The sums count the calculated bands' states within 1.2 eV of the band edges, with BoltzTraP2's limit on the Fermi function's argument (fd._FD_XMAX) set to 60. For the second set, our script finds the mean squared velocity at each energy in bins of 0.005 meV, on up to eight randomly shifted k-meshes.", "BoltzTraP2 interpolated the bands from 205 k-points that symmetry leaves distinct, and misses further points near the edges by about 3 meV. The crystal's lattice planes lie up to 13.1 Å apart, so each k-point near a band edge was put on a line of 12 across the zone, at right angles to those planes. As a check, the sums were repeated with lines of half as many, and with a Fourier series that is smoother from one line to the next, each time with other random shifts. That changes the given tables of Seebeck coefficients and conductivities by 5% or less, with a coefficient's size taken as at least 86 μV/K and at most 500. Any that it changes by over 5%, or doesn't give, is null, as is an axis's coefficient wherever its conductivity is. So is any mass or power factor that rests on one, or itself changes by over 10%, or whose best doping isn't settled.", "The undoped values hang on the gap, and the coefficient above all on the assumption that electrons and holes have the same relaxation time. At 900 K they hold only for a perfect crystal, since a real one's defects can outnumber so few carriers. At 300 and 600 K so few carriers cross the gap that they aren't given.", "The values without an axis are for grains of all orientations side by side. In so low a symmetry the axes are the conductivity's principal ones, which are found anew at each doping and temperature. It can conduct under 5% as well along the third as it does at best, so the coefficient there is of little use."]}, "run_times": {"this_property": ["r²SCAN single point (20 atoms, 32 k-points): 17 s on 4 vCPUs (AMD EPYC).", "r²SCAN single point (20 atoms, 108 k-points): 17 s on 16 vCPUs (AMD EPYC).", "r²SCAN single point with band energies (20 atoms, 32 k-points, bands at 80 k-points): 25 s on 16 vCPUs (AMD EPYC).", "r²SCAN single point with band energies (20 atoms, 32 k-points, bands at 5 k-points): 21 s on 4 vCPUs (AMD EPYC).", "r²SCAN+SOC single point with band energies, 3 runs (20 atoms, 32 k-points): from 23 s (bands at 22 k-points) to 49 s (bands at 61 k-points) on 16 vCPUs (AMD EPYC), summing to 1.7 min.", "r²SCAN+SOC single point with band energies (20 atoms, 32 k-points, bands at 122 k-points): 3.3 min on 16 vCPUs (Intel Xeon).", "BoltzTraP2, band interpolation and Boltzmann transport, 3 runs (20 atoms, 36 bands): from 29 s (118 irreducible k-points) to 33 s (205 irreducible k-points) on 4 vCPUs (AMD EPYC), summing to 94 s.", "Together these used 1.7 vCPU-hours."]}}